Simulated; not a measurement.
{"formula": "MgFe4Al8", "space_group": "I4/mmm", "property": "plasma frequency and Fermi velocity", "method": {"name": "r²SCAN", "program": "The DFT code and BoltzTraP2 26.3.1", "known_error": "In our tests on 28 metals, its plasma frequencies missed the measured ones by 13% in the median and were mostly too high, most of all in the magnets Fe and FeSn, at 1.7 and 2.6 times the measured."}, "notes": ["BoltzTraP2 interpolated the bands from 714 irreducible k-points. The sums over the Fermi surface are at 300 K, without spin–orbit coupling. The plasma frequency is Drude's, unscreened. All electrons are taken to have one mean free path λ, which isn't calculated. Correlations that make electrons heavier are left out.", "These are the figures of the magnetic order that is given, and can change much with that order.", "The remaining notes are on the crystal's structure and ground state.", "r²SCAN puts the magnetic metals Cr, Fe and Co too low in energy beside many of their compounds, so one that has been made can seem unstable, most of all where that element is among its competing phases.", "r²SCAN can give a metal moments that are too large, or that the real one lacks, and can choose the wrong order."], "structure": {"cell": {"a": 8.606, "c": 5.028}, "sites": [["Mg", "2a", 0, 0, 0], ["Fe", "8f", 0.25, 0.25, 0.25], ["Al", "8i", 0.3333, 0, 0], ["Al", "8j", 0.2766, 0.5, 0]], "relaxed_in": "r²SCAN", "starting_structure": "a calculated one from the Alexandria database"}, "values": {"plasma_frequency_eV": 4.21, "rms_fermi_velocity_1e5_m_per_s": 4.68, "resistivity_times_mean_free_path_1e-16_ohm_m2": 14.5, "lowest_plasma_frequency_eV": 3.22, "highest_plasma_frequency_eV": 4.63, "resistivity_times_mean_free_path_along_best_axis_1e-16_ohm_m2": 12.3, "resistivity_times_mean_free_path_along_worst_axis_1e-16_ohm_m2": 22.9, "spin_polarisation_of_current_percent": 13}, "ground_state": {"method": "r²SCAN", "program": "dft", "energy_above_hull_meV_per_atom": 15, "magnetic_order": "ferromagnetic"}, "notes_on_the_results": {"notes": ["The plasma frequency is 4.63 eV in the ab plane and 3.22 along c, with a root mean square of 4.21.", "The resistivity times λ is 12.3 × 10⁻¹⁶ Ω m² in the ab plane and 22.9 along c, with a harmonic mean of 14.5.", "The mean plasma frequency is 3.17 eV for the majority spin and 2.78 eV for the minority spin, which add in squares. In these sums the two spins have 0.16 and 0.28 states per eV and atom, with root-mean-square velocities of 5.83 and 3.88 × 10⁵ m/s. With one relaxation time, the current's spin polarisation is 13%, in favour of the majority spin."]}, "run_times": {"this_property": ["r²SCAN single point with band energies, 8 runs (13 atoms, 640 k-points, spin-polarised): from 14 s (bands at 51 k-points) to 26 s (bands at 320 k-points) on 16 vCPUs (AMD EPYC), summing to 2.8 min.", "BoltzTraP2, band interpolation and Boltzmann transport, 4 runs (13 atoms): from 6 s (10 bands, 51 irreducible k-points) to 12 s (12 bands, 714 irreducible k-points) on 4 vCPUs (AMD EPYC), summing to 35 s.", "Together these used 48 vCPU-minutes."]}}